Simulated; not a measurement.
{"material": "amorphous Ge₈P₇Se₅₄S₃₁", "nominal_atomic_percent": {"Ge": 8.0, "P": 7.0, "S": 31.0, "Se": 54.0}, "how_its_cells_were_made": "A learned potential (a NEP) cooled 6 melts of about 100 atoms (starting temperature 1200 K) at 0.7 K/ps, under 0.3 GPa, and another, PET-MAD, annealed them. VASP, in r²SCAN+rVV10 without spin, then relaxed each glass's atoms and volume at 0 K. The melts were cooled under a load, which was chosen to bring six trial glasses near their measured densities. So fast a quench leaves more disorder than a real glass has, and the composition may really crystallise or unmix.", "cell": "Number 2 of 6. One cell's values scatter about the glass's.", "atoms_in_the_cell": {"Ge": 8, "P": 8, "S": 31, "Se": 54}, "structure": {"method": "A learned potential's quench, last relaxed in r²SCAN+rVV10 by our DFT code.", "cubic_cell_side_angstrom": 14.386, "positions_angstrom": {"Ge": [[2.07, 12.11, 14.22], [13.44, 11.21, 0.9], [6.39, 7.24, 4.86], [11.92, 8.74, 9.92], [9.46, 10.86, 2.06], [1.89, 2.01, 10.08], [3.95, 8.06, 7.17], [2.5, 2.28, 6.42]], "P": [[1.04, 1.96, 3.83], [9.81, 2.44, 2.51], [2.27, 13.64, 11.01], [11.08, 4.45, 0.23], [4.12, 2.92, 14.25], [8.55, 1.5, 5.21], [9.27, 7.53, 3.1], [10.2, 1.31, 13.86]], "S": [[5.6, 1.58, 0.59], [12.04, 1.33, 12.78], [8.53, 6.56, 4.83], [10.57, 6.36, 12.2], [11.38, 0.37, 11.08], [2.33, 9.02, 1.64], [10.35, 6.43, 14.25], [5.24, 5.4, 5.34], [11.87, 12.77, 0.67], [13.79, 8.86, 8.64], [10.93, 12.55, 2.48], [13.57, 1.42, 3.81], [12.34, 0.48, 7.85], [3.52, 0.48, 9.83], [0.58, 0.54, 11.17], [1.65, 3.68, 4.86], [7.71, 9.65, 11.57], [3.33, 3.67, 1.71], [7.41, 3.04, 5.17], [10.52, 1.78, 4.45], [2.52, 3.82, 11.24], [11.3, 1.44, 1.32], [5.43, 7.8, 13.25], [0.18, 11.32, 13.35], [0.32, 4.72, 13.84], [6.0, 8.7, 6.52], [7.43, 7.92, 12.56], [1.51, 13.37, 1.59], [0.55, 6.55, 0.22], [5.59, 4.45, 13.89], [4.08, 7.24, 9.29]], "Se": [[1.41, 2.53, 1.69], [12.41, 9.12, 1.35], [7.94, 14.12, 3.9], [5.2, 10.79, 9.3], [0.46, 11.8, 2.73], [0.43, 7.54, 4.39], [3.35, 13.69, 12.99], [10.69, 4.58, 2.51], [7.08, 9.3, 9.45], [12.12, 1.84, 9.47], [4.56, 4.07, 8.59], [9.31, 11.02, 7.41], [2.66, 6.94, 1.16], [2.34, 8.09, 10.29], [3.28, 6.39, 5.58], [2.35, 0.42, 4.93], [12.48, 7.5, 4.95], [0.57, 7.05, 9.04], [7.49, 1.21, 8.86], [7.54, 7.32, 1.63], [1.89, 11.72, 10.26], [12.55, 7.28, 11.74], [7.32, 11.63, 1.43], [5.56, 11.94, 5.7], [7.01, 13.54, 12.68], [10.12, 7.86, 8.61], [10.57, 12.21, 5.84], [14.21, 13.53, 8.18], [9.05, 0.52, 7.24], [7.58, 4.67, 10.47], [2.3, 9.76, 7.16], [5.89, 12.59, 8.04], [5.79, 8.3, 2.83], [12.56, 5.12, 7.86], [5.69, 13.98, 4.64], [8.49, 13.29, 0.1], [11.86, 11.13, 10.12], [1.47, 9.54, 4.96], [14.15, 12.79, 5.99], [0.9, 2.81, 8.09], [9.2, 9.6, 4.04], [9.72, 11.89, 9.56], [3.58, 10.36, 0.31], [8.63, 2.47, 10.43], [12.63, 11.0, 5.85], [9.19, 3.38, 13.84], [10.47, 5.54, 8.87], [0.57, 4.82, 11.6], [4.68, 5.92, 12.43], [6.72, 4.98, 8.35], [12.22, 5.27, 5.53], [10.39, 9.63, 0.27], [4.72, 2.22, 7.1], [6.58, 1.44, 12.94]]}}, "density": {"method": "The volume that VASP's r²SCAN+rVV10 gave after the learned potential's quench.", "known_error": "It was about 4% under the measured density in 32 chalcogenide glasses and films.", "g_per_cm3": 3.4}, "thermal_conductivity": {"method": "Calculated by the harmonic theory of Allen and Feldman, in r²SCAN+rVV10 without spin, by our plane-wave PAW DFT code. That relaxed the cell's atoms again at its volume, to 0.003 eV/Å, and found its force constants by perturbation theory, at 300 eV and Γ. They were interpolated to 4×4×4 wavevectors, with the long-ranged forces of the Born charges. A mode's diffusivity sums its couplings to the others by the heat flux, and we gave that sum's delta function a Gaussian's standard deviation of 0.46 meV, which is four spacings of the lower half of the modes. The modes have Bose–Einstein statistics, and the structure is frozen at every temperature. Anharmonicity, the long free paths of sound waves, any electrons' heat and a film's interfaces are left out.", "known_error": "It usually reads low, and it failed its check on changes. For about 35 chalcogenide glasses and films at room temperature, it gave a median of about 0.75 of the measured value, and 0.6 to 1.15 for eight in ten. Most bulk selenides read about 0.7, as did Ge₂Sb₂Te₅, the best-measured film, while one laboratory's films and two Te-rich glasses mostly read high. It followed the changes among bulk Ge–Ga–Se glasses, but among like tellurides it did worse than assuming none. Other temperatures are unchecked, and many such glasses soften or crystallise below 600 K.", "at_300_k_w_per_m_k": 0.143, "along_x_y_and_z_at_300_k_w_per_m_k": [0.133, 0.141, 0.154], "by_temperature_w_per_m_k": {"100 K": 0.131, "150 K": 0.137, "200 K": 0.14, "250 K": 0.142, "300 K": 0.143, "400 K": 0.143, "500 K": 0.144, "600 K": 0.144}}, "dielectric_response": {"method": "Perturbation theory in r²SCAN+rVV10 by our DFT code, on one shifted k-point, with the ions' part from the harmonic modes at Γ. One soft mode can dominate that part in a cell.", "known_error": "These weren't checked against measurements, and defect levels in a quenched cell's gap can inflate them. In 99 chalcogenide cells the electronic constant was a median 6% above that of a method in VASP, and the static one 9%.", "electronic_dielectric_constant": 5.96, "static_dielectric_constant": 7.3, "mean_born_charges_e": {"Ge": 2.41, "P": 1.93, "S": -0.75, "Se": -0.21}}, "run_times": ["r²SCAN+rVV10 relaxation, perturbation theory with a field and Allen–Feldman sums in our DFT code (101 atoms): 1,025 s on 16 vCPUs (AMD EPYC)."]}